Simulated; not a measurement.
{"formula": "Ti2CrB2", "space_group": "P4/mbm", "property": "electric field gradients and quadrupole couplings", "method": {"name": "r²SCAN", "program": "dft", "known_error": "In our tests on 74 crystals, none a known magnet or with a U, 83 quadrupole couplings lay typically 10% from the measured ones, but small ones can be far off, and in four salts with nearly degenerate d orbitals Fe's Mössbauer splittings were mostly 1.6 to 3 times too large."}, "notes": ["The gradients are for atoms at rest. Vzz is the tensor's principal value of largest size. A coupling is the size of eQVzz/h, for the isotope's tabulated quadrupole moment Q (Stone, IAEA, INDC(NDS)-0833, 2021).", "The gradients are those of the magnetic state, whose order, uneven filling of the orbitals or slight distortion can give a site a gradient or an asymmetry that the structure's symmetry forbids. Where it makes a site's atoms differ, the largest is given. An NQR line leaves out the hyperfine field of that order, which would split it.", "The remaining notes are on the crystal's structure and ground state.", "r²SCAN puts the magnetic metals Cr, Fe and Co too low in energy beside many of their compounds, so one that has been made can seem unstable, most of all where that element is among its competing phases.", "r²SCAN can give a metal moments that are too large, or that the real one lacks, and can choose the wrong order."], "caution": "Some of these results are doubtful; see the notes after them.", "values": {"sites": {"Ti": {"Vzz_1e21_V_per_m2": -1.82, "asymmetry": 0.62, "isotope": "49Ti", "quadrupole_coupling_size_MHz": 10.9, "highest_NQR_line_MHz": 2.23}, "Cr": {"Vzz_1e21_V_per_m2": 4.4, "asymmetry": 0.0, "isotope": "53Cr", "quadrupole_coupling_size_MHz": 15.9, "highest_NQR_line_MHz": 7.97}, "B": {"Vzz_1e21_V_per_m2": 0.25, "asymmetry": 0.33, "Vzz_axis": "along c", "isotope": "11B", "quadrupole_coupling_size_MHz": 0.25, "highest_NQR_line_MHz": 0.127}}}, "structure": {"cell": {"a": 5.84, "c": 3.152}, "sites": [["Ti", "4g", 0.181, 0.681, 0], ["Cr", "2b", 0, 0, 0.5], ["B", "4h", 0.3909, 0.8909, 0.5]], "relaxed_in": "r²SCAN", "starting_structure": "a calculated one, made by putting other elements into a structure from the Materials Project or the Crystallography Open Database and relaxing it with the learned potential PET-OMat"}, "ground_state": {"method": "r²SCAN", "program": "dft", "energy_above_hull_meV_per_atom": 42, "magnetic_order": "antiferromagnetic"}, "notes_on_the_results": {"notes": ["By Löwdin's projections, B's p orbital along the axis of Vzz holds 0.91 electrons, and the two across it 0.95 each on average. These counts move charge from anions to cations, so they compare only between sites with like neighbours, and to about 0.03 electron. In our tests an imbalance of under 0.2 electron followed the gradient poorly.", "At Ti and Cr, a coarser mesh of k-points may change the gradient by up to a quarter, or by 0.04 × 10²¹ V/m² where it is small."]}, "run_times": {"this_property": ["r²SCAN single point with electric field gradients, 2 runs (20 atoms, spin-polarised): 19 s (392 k-points) and 37 s (864 k-points) on 16 vCPUs (AMD EPYC).", "r²SCAN single point (20 atoms, 392 k-points, spin-polarised): 28 s on 16 vCPUs (AMD EPYC).", "Together these used 22 vCPU-minutes."]}}